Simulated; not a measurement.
{"formula": "Sr3SnCl8", "space_group": "I4/mmm", "property": "Bader charges", "method": {"name": "r²SCAN+rVV10, with Bader's analysis of the density", "program": "our DFT code", "known_error": "In our tests on over 100 crystals, our DFT code's and VASP's mean charges of an element differed by 0.01 e in the median, and by about 0.3 e at most, in perchlorates, where our DFT code's match a calculation with all the electrons."}, "notes": ["A Bader charge is not an oxidation state: in a salt it's usually smaller, and in an alloy it also counts how the atoms share the space.", "Our own script averages the atoms' charges, and gives any maximum of the density on a bond between two like atoms of a non-metal or metalloid to those atoms.", "The values leave out spin–orbit coupling.", "The remaining notes are on the crystal's structure and ground state.", "The gap of a halide in r²SCAN+rVV10 is typically 25 to 35% too narrow, by our tests.", "With spin–orbit coupling a gap in r²SCAN+rVV10 is usually too narrow, so it needn't be nearer the real one than the gap without."], "structure": {"cell": {"a": 6.927, "c": 13.853}, "sites": [["Sr", "2a", 0, 0, 0], ["Sr", "4d", 0, 0.5, 0.25], ["Sn", "2b", 0, 0, 0.5], ["Cl", "16m", 0.2487, 0.2487, 0.3756]], "relaxed_in": "r²SCAN+rVV10", "starting_structure": "a calculated one, made by putting other elements into a structure from the Materials Project or the Crystallography Open Database and relaxing it with the learned potential PET-OMat"}, "values": {"mean_charges_e": {"Sr": 1.65, "Sn": 1.4, "Cl": -0.79}, "mean_basin_volumes_Å3": {"Sr": 18.5, "Sn": 22.0, "Cl": 30.9}}, "ground_state": {"method": "r²SCAN+rVV10", "program": "our DFT code", "energy_above_hull_meV_per_atom": 25, "magnetic_order": "none"}, "notes_on_the_results": {"notes": ["The basins leave out 2% of the cell, where the density is under 0.001 electrons per bohr³."]}, "run_times": {"this_property": ["Our DFT code, r²SCAN+rVV10 single point with Bader charges (12 atoms, 147 k-points): 36 s on 4 vCPUs (Intel Xeon)."]}}